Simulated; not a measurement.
{"formula": "BiAlTe3", "space_group": "P2_1/m", "property": "dielectric response", "method": {"name": "r²SCAN perturbation theory for the field, and r²SCAN+rVV10 finite displacements for the vibrations, at 0 K", "program": "dft", "known_error": "In our tests of r²SCAN on salts of Pb or Bi, without spin–orbit coupling, the static permittivity was typically 17% from the measured one and up to 68% (12 crystals), and the electronic permittivity was typically 26% too low where it was over 10 (6 crystals)."}, "notes": ["The indices and the reflectance, at normal incidence, hold well below the gap and above the vibrations, and the polarisability is by Clausius and Mossotti's relation. A single permittivity is a mean over directions, and the single index and the reflectance follow from the mean electronic permittivity. The principal indices are listed lowest first, and the birefringence is their spread.", "Tensors have x along a and y in the plane of a and b, and a Born tensor is that of the atom at its site's listed position, with a row for each direction of the field. An element's sites are numbered in the structure's order.", "The listed frequencies are harmonic, at Γ and transverse, with each degenerate set given once. Stability away from Γ wasn't calculated.", "The remaining notes are on the crystal's structure and ground state.", "The ground state's two gaps alone don't show whether spin–orbit coupling has inverted the bands.", "Without spin–orbit coupling, the gap in r²SCAN+rVV10 of a compound of Pb, Bi or Po can be far wider than the real one, as it is in PbTe and Bi₂Te₃.", "With spin–orbit coupling a gap in r²SCAN+rVV10 is usually too narrow, unless the bands are inverted, so it needn't be nearer the real one than the gap without."], "caution": "Some of these results are doubtful; see the notes after them.", "structure": {"cell": {"a": 8.189, "b": 4.144, "c": 10.801, "beta": 91.36}, "sites": [["Bi", "2e", 0.2114, 0.25, 0.0672], ["Al", "2e", 0.4517, 0.25, 0.6162], ["Te", "2e", 0.0098, 0.25, 0.8193], ["Te", "2e", 0.5026, 0.25, 0.8487], ["Te", "2e", 0.7193, 0.25, 0.4773]], "relaxed_in": "r²SCAN+rVV10", "starting_structure": "a calculated one from the Alexandria database"}, "values": {"static_permittivity": 24.3, "electronic_permittivity": 10.4, "ionic_permittivity": 13.9, "refractive_index": 3.22, "principal_refractive_indices": [2.752, 3.211, 3.645], "birefringence": 0.893, "reflectance_below_the_gap": 0.277, "electronic_polarisability_Å3_per_formula_unit": 33.2, "static_permittivity_tensor": [[45.6, 0, 5.6], [0, 16.8, 0], [5.6, 0, 10.5]], "electronic_permittivity_tensor": [[13.2, 0, 0.57], [0, 10.3, 0], [0.57, 0, 7.63]], "born_charges_e": [{"site": "Bi", "mean": 4.09, "tensor": [[6.8, 0, -0.05], [0, 4.15, 0], [0.7, 0, 1.32]]}, {"site": "Al", "mean": 2.2, "tensor": [[0.53, 0, 0.89], [0, 2.25, 0], [-0.24, 0, 3.84]]}, {"site": "Te1", "mean": -2.11, "tensor": [[-3.13, 0, -0.19], [0, -2.39, 0], [-0.23, 0, -0.8]]}, {"site": "Te2", "mean": -2.58, "tensor": [[-3.49, 0, -0.47], [0, -1.67, 0], [-0.62, 0, -2.57]]}, {"site": "Te3", "mean": -1.61, "tensor": [[-0.71, 0, -0.18], [0, -2.34, 0], [0.39, 0, -1.78]]}], "infrared_active_frequencies_cm-1": [23, 24, 47, 63, 87, 102, 111, 124, 138, 239, 308, 352], "permittivity_that_each_adds": [7.11, 0.42, 0.1, 0.26, 3.52, 1.13, 0.05, 0.29, 0.13, 0.37, 0.27, 0.27], "other_optical_frequencies_cm-1": [28, 36, 48, 66, 74, 75, 90, 93, 96, 113, 139, 145, 237, 241, 393], "highest_polar_longitudinal_frequency_cm-1": 374}, "ground_state": {"method": "r²SCAN+rVV10", "program": "dft", "energy_above_hull_meV_per_atom": 99, "magnetic_order": "none"}, "notes_on_the_results": {"notes": ["The least direct gap is only 0.42 eV in r²SCAN+rVV10, whose gaps are usually too narrow, and spin–orbit coupling is left out, so the electronic permittivity and the figures that follow from it may be far off.", "Of the 13.9 that the ions add to the mean permittivity, 7.11 comes from the vibration at 23 cm⁻¹ (kinetic energy 63% Te, 27% Bi and 10% Al), 3.52 from that at 87 cm⁻¹ (63% Te and 37% Bi) and 1.13 from that at 102 cm⁻¹ (57% Te and 43% Bi). The polar vibrations' mean frequency, weighted by what each adds and taken over inverse squares, is 30 cm⁻¹.", "The lowest optical vibration's kinetic energy is 63% Te, 27% Bi and 10% Al, and the highest one's 92% Al.", "Spin–orbit coupling more than halves the gap in r²SCAN+rVV10, so these values, which leave it out, may be far off.", "The structure's symmetry forbids piezoelectricity."]}, "run_times": {"this_property": ["r²SCAN+rVV10 finite-difference Γ-point phonons with their ground state, 2 runs (10 atoms): 4.8 min (120 k-points) and 14 min (400 k-points) on 16 vCPUs (Intel Xeon).", "r²SCAN DFPT permittivity and Born charges with their ground state (10 atoms, 120 k-points, further k-points of its own for the field's response): 99 s on 16 vCPUs (AMD EPYC).", "Together these used 5.5 vCPU-hours."]}}